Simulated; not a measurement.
{"formula": "RuRhPt4", "space_group": "P4/mmm", "property": "magnetocrystalline anisotropy and orbital moments", "method": {"name": "r²SCAN with spin–orbit coupling, in the projected form, by second variation, summed by tetrahedra", "program": "dft", "known_error": "On 20 ferromagnetic metals in our tests, given their measured structures and orders, it had the measured easy direction for 16 and the anisotropy constant within a factor of two for 10, but another order can reverse its sign. r²SCAN has no unique form for spins that can tilt. On 60 random magnets with small cells, in the DFT code but with smearing, older PAW data and coarser k-meshes, the spin–orbit part in its multicollinear form, which we trust less, differed from the projected form's by a median of 21%, and had the other sign for 6. In the projected form, second variation came within 10% of self-consistent runs for 56 of the 58 of those that had both."}, "notes": ["With so heavy an element, second variation can be a third off a self-consistent result.", "The anisotropy is for 0 K, and includes the dipolar energy. We haven't tested the orbital moments against measurements.", "An element's sites are numbered as they come in the structure.", "The remaining notes are on the crystal's structure and ground state.", "The magnetic orders were compared without spin–orbit coupling, which is strong on Rh, and can change which is lowest.", "r²SCAN can give a metal moments that are too large, or that the real one lacks, and can choose the wrong order."], "caution": "The crystal's structure or ground state is in some doubt; see the notes after the results.", "values": {"anisotropy_constant_MJ_per_m3": -1.87, "anisotropy_energy_meV_per_magnetic_atom": -1.0, "easy_plane_at_right_angles_to": "c", "direction_is_clear_of_the_k_point_error": true, "orbital_moments_μB": {"spins along c": {"Rh": 0.047, "Pt1": 0.066, "Pt2": 0.024}, "spins along a": {"Rh": 0.042, "Pt1": 0.071, "Pt2": 0.011}}}, "structure": {"cell": {"a": 2.743, "c": 11.792}, "sites": [["Ru", "1a", 0, 0, 0], ["Rh", "1d", 0.5, 0.5, 0.5], ["Pt", "2g", 0, 0, 0.3355], ["Pt", "2h", 0.5, 0.5, 0.159]], "relaxed_in": "r²SCAN", "starting_structure": "a calculated one from the Alexandria database"}, "ground_state": {"method": "r²SCAN", "program": "dft", "energy_above_hull_meV_per_atom": 11, "magnetic_order": "antiferromagnetic", "kind_of_order_is_decided_in_this_method": false}, "notes_on_the_results": {"notes": ["In the calculated order, spins are parallel out to 11.64 Å, and opposed in all of the Rh–Rh pairs at 11.79 Å and in all at 12.11 Å. The real crystal's pattern can be another.", "Spin–orbit coupling is added to the collinear state by second variation. In r²SCAN the spin moments within atomic spheres are Rh ±1.10, Pt1 ±0.31, Pt2 ±0.10 μB. The magnetic atoms are taken to be those of Rh.", "The spins lie in the plane at right angles to c. Along c they cost 1.04 meV per magnetic atom more, so K = −1.87 MJ/m³, to within about 0.25 from the k-points and how they are summed.", "In meV per magnetic atom, the energy along a less that along c is made of −0.73 from spin–orbit coupling in second variation with smearing, −0.28 from removing the smearing and −0.03 from the dipolar fields between the atoms (without a sample's shape). Half the change in each element's spin–orbit energy is Ru −0.04, Rh −0.08, Pt −0.13. That splits what two elements cause together equally between them, and would add up to the first part if second order were exact. Here the shares add up to −0.24, which is far from it, so they are at best a rough guide to which element causes the anisotropy.", "Orbital moments are means over a site's atoms, projected on orthogonalised (Löwdin) atomic orbitals, in second variation, and positive where parallel to the atom's spin.", "The dipolar part is summed over the spin density of the run without spin–orbit coupling. It leaves out each atom's field on itself, taking an atom to be all the points that lie nearest to it.", "In its projected form, r²SCAN sees the spin density only along the direction that is being tested, so a tilt of the spins away from that direction has no exchange field.", "By the DFT code's own check, second variation's spin–orbit part may be off even in sign, through terms of higher order in the coupling or too coarse a k-mesh.", "The finest k-mesh has 6,534 points. The directions' energies are summed on it by tetrahedra, which have no smearing but converge more slowly with the k-mesh. The density, the spin and orbital moments and the elements' shares have a Gaussian smearing of 0.1 eV. The PAW data and the cutoff, of 627 eV, are the defaults of the DFT code.", "The remaining notes are on the crystal's structure and ground state.", "The magnetic order is undecided, since the lowest states are too close to rank with confidence."]}, "run_times": {"this_property": ["r²SCAN single point (12 atoms, 242 k-points, spin-polarised): 40 s on 4 vCPUs (Intel Xeon).", "NumPy and SciPy, dipolar sum over the spin density: 6 s on 4 vCPUs (Intel Xeon).", "r²SCAN single point with force-theorem magnetic anisotropy, continued from the converged state, 3 runs (12 atoms, 242 k-points, spin-polarised): from 3.0 min to 12 min (6,534-point k-mesh for the non-self-consistent bands) on 4 vCPUs (Intel Xeon), summing to 23 min.", "Together these used 96 vCPU-minutes."]}}